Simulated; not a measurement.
{"property": "migration barrier of a dopant or an impurity", "host": "NiSi2", "host_structure": "fluorite-type", "guest": "He", "defect": "interstitial He", "definition": "The highest point of the lowest path that was found on which the guest can travel without end in at least one direction, counted from the defect's lowest form (a form is a relaxed local minimum). As for diffusion in equilibrium, the path needn't pass through that form, though a guest that starts there has to get out of it first. The guest may take a host atom's site while that atom stays beside it (within 3.3 Å for the lowest form, unless the path has a lower one, and about 4.7 Å on the way). It leaves out the energy to form the defect, and any trapping at others.", "method": "Plane-wave PAW DFT in our DFT code, on the host's r²SCAN lattice, with the supercell fixed and all atoms free. Forms were relaxed from many starts and joined by climbing-image elastic bands, in r²SCAN at 420 eV, in 96 sites with 2×2×2 k-points. In all it took 13 relaxations and 10 bands in r²SCAN. r²SCAN's barrier is from single points on the deciding structures, at 520 eV with 4×4×4 k-points. It has no spin polarisation. There is no zero-point, thermal, spin–orbit or added dispersion term.", "known_errors": "r²SCAN missed 13 measured barriers of H, C, N and O in elemental metals by 0.18 eV on average (at worst 0.60 too high). No compound was checked. The search can miss a lower form or path. A second one, with other random starts and twice the effort, moved 3 of 97 barriers by over 0.1 eV. VASP, on the same structures, came within 0.02 eV of 18 r²SCAN barriers of closed-shell defects in hosts with a gap, on average, and 0.11 at worst.", "migration_barrier_eV": {"r2SCAN": 3.61}, "r2SCAN_barrier_is_for_travel": "in all three dimensions", "directions": {"about": "These are r²SCAN's as relaxed, and those by extent count from form A. Directions and planes are in the conventional cell, and stand for their equivalents, which together may span more dimensions than one path does. All but the lowest had a lighter search, and so are upper bounds.", "r2SCAN_barriers_by_extent_of_travel_eV": {"in all three dimensions": 3.52}}, "path": {"about": "Structures and energies here are r²SCAN's as relaxed, before the final single points, and energies count from form A. A letter stands for all of a form's copies by symmetry, and a hop may be taken either way. Up to five of the lowest forms are listed, with those on the path. Other atoms than those named may lie well off their sites.", "forms": {"A": {"r2SCAN_energy_eV": 0.0, "is": "He between the sites. Nearest to the guest are 8 Si at 2.37 Å and 6 Ni at 2.70 to 2.71 Å."}, "B": {"r2SCAN_energy_eV": 3.14, "is": "He 0.3 Å from a site of Si, with a displaced Si atom 1.9 Å from it. Nearest to the guest are 1 Si at 1.94 Å and 1 Ni at 2.18 Å."}}, "hops": [{"hop": 1, "between": ["A", "B"], "largest_moves": "He by 2.2 Å and Si by 1.6 Å", "r2SCAN_energies_along_it_eV": [0.0, 0.36, 1.65, 3.09, 3.52, 3.41, 3.25, 3.14], "is_the_highest": true}], "a_sequence_of_hops_that_repeats": [1, 1], "at_the_highest_saddle": "Nearest to the guest are 1 Si at 1.68 Å and 1 Ni at 2.01 Å."}, "r2SCAN_as_relaxed_by_sites_in_the_supercell_eV": {"96": 3.52}, "structures": {"about": "The cells are the host's r²SCAN ones. The atoms are those within 4.5 Å of the guest, in Å from it, as r²SCAN relaxed them. The saddle needn't lie beside the lowest form.", "space_group": "Fm-3m (225)", "conventional_cell_ang": [[5.386, 0.0, 0.0], [0.0, 5.386, 0.0], [0.0, 0.0, 5.386]], "supercell_ang": [[0.0, 0.0, 10.772], [10.772, 0.0, 0.0], [0.0, 10.772, 0.0]], "lowest_form": ["He 0.00 0.00 0.00", "Si -1.37 1.36 -1.37", "Si -1.37 1.37 1.37", "Si -1.37 -1.37 -1.37", "Si 1.37 -1.37 1.37", "Si 1.37 1.37 -1.37", "Si 1.37 1.36 1.37", "Si 1.37 -1.37 -1.37", "Si -1.37 -1.37 1.37", "Ni 0.00 2.70 0.00", "Ni 0.00 0.00 -2.71", "Ni 0.00 0.00 2.71", "Ni 2.71 0.00 0.00", "Ni -2.71 -0.01 0.00", "Ni 0.00 -2.71 0.00", "Si -1.35 4.04 -1.35", "Si -4.04 1.34 1.35", "Si 1.35 4.04 -1.35", "Si -1.35 1.35 -4.04", "Si -4.04 1.35 -1.35", "Si -1.35 4.04 1.35", "Si -1.35 -1.35 -4.04", "Si 1.35 4.04 1.35", "Si 1.35 1.35 4.04", "Si 1.35 -1.35 4.04", "Si 1.35 1.35 -4.04", "Si -1.35 -4.04 -1.35", "Si 4.04 1.35 -1.35", "Si 4.04 1.35 1.35", "Si 1.35 -1.35 -4.04", "Si 1.35 -4.05 -1.35", "Si 4.04 -1.35 1.35", "Si -4.04 -1.35 1.35", "Si -1.35 -4.05 1.35", "Si 4.05 -1.35 -1.35", "Si -1.35 1.35 4.05", "Si -1.35 -1.35 4.05", "Si 1.35 -4.05 1.35", "Si -4.05 -1.35 -1.35"], "highest_saddle": ["He 0.00 0.00 0.00", "Si -1.16 -0.33 -1.16", "Ni 0.84 1.62 0.84", "Si -0.71 0.17 2.13", "Si 2.13 0.17 -0.71", "Ni -2.09 -1.25 0.69", "Ni 0.69 -1.25 -2.09", "Si -0.66 -2.65 -0.66", "Si -0.62 2.75 -0.62", "Si 2.05 0.13 2.05", "Ni -2.03 1.47 -2.03", "Si -0.68 -2.56 2.02", "Si 2.02 -2.56 -0.68", "Si -3.49 0.14 -0.64", "Si -0.64 0.14 -3.49", "Si -0.66 2.84 2.05", "Si 2.05 2.84 -0.66", "Ni 0.68 -1.24 3.39", "Ni 3.39 -1.24 0.68", "Si 2.02 -2.56 2.02", "Si -3.38 0.15 2.04", "Si 2.04 0.15 -3.38", "Ni 0.68 -3.93 0.68", "Si 2.11 2.89 2.11", "Ni -2.05 1.52 3.42", "Ni 3.42 1.52 -2.05", "Si -3.41 -2.61 -0.67", "Si -0.67 -2.61 -3.41", "Si -3.36 2.82 -0.67", "Si -0.67 2.82 -3.36"]}, "warnings_in_any_run_including_those_set_aside": {"cutoff_below_recommended": "The cutoff of 520 eV is below the recommended 700 eV.", "neb_end_point": "The first end point is at least 3.136 eV higher than another geometry on the same side of the energy maximum, so the barrier from this end point is underestimated."}, "run_times": ["a stretch of the search, which is many r²SCAN relaxations and elastic bands, in our DFT code (97 atoms): 4,626 s on 16 vCPUs (AMD EPYC).", "r²SCAN single point, at the higher cutoff and on the finer mesh, in our DFT code, 2 runs (97 atoms): 253 to 262 s each on 16 vCPUs (AMD EPYC)."]}